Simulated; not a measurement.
{"formula": "Ca3LaRh8", "space_group": "R3m", "property": "optical response and colour of a metal", "method": {"name": "r²SCAN", "program": "dft", "known_error": "In our tests on 21 metals, its reflectance near 633 nm missed the measured one by 4 percentage points in the median, but by 19 to 28 in copper, TiN and AuAl₂, and in an earlier test by 38 in VN."}, "notes": ["The spectrum is that of independent particles, without local fields or spin–orbit coupling. The free electrons' damping isn't calculated, but taken as 0.1 eV. The transitions between bands are smeared by 0.1 eV, and their lifetimes, which would smooth peaks and dips, are left out.", "A reflectance is a flat surface's at normal incidence, and the colour is that of its mirror reflection in daylight. They and ε are means over polarisations. The film is free-standing and has that mean ε, and the sunlight is AM1.5G. The sphere is far smaller than the wavelength, and a value for a range is a mean over photon energy.", "r²SCAN misplaces the f levels of La, so the transitions from or to them are unreliable.", "The lowest plasmon is taken as the first energy at which ε₁ rises through zero with an ε₂ under 2, or under 5 if that zero is sharp. The strongest peak of energy loss can lie far higher. Over 8 eV ε₁ often grazes zero, so the plasmon can be many eV wide, and another zero could have counted. Its energy hasn't been tested against measurement."], "structure": {"cell": {"a": 5.342, "c": 26.12}, "sites": [["Ca", "3a", 0, 0, 0], ["Ca", "3a", 0, 0, 0.1231], ["Ca", "3a", 0, 0, 0.4955], ["La", "3a", 0, 0, 0.6224], ["Rh", "3a", 0, 0, 0.3105], ["Rh", "3a", 0, 0, 0.8101], ["Rh", "9b", 0.1664, 0.8336, 0.394], ["Rh", "9b", 0.1667, 0.8333, 0.893]], "relaxed_in": "r²SCAN", "starting_structure": "a calculated one from the Alexandria database"}, "values": {"unscreened_plasma_energy_of_free_electrons_eV": 4.38, "least_unscreened_plasma_energy_over_polarisations_eV": 4.25, "polarisation_of_plasmon_and_onset": "none, as they are those of the mean ε", "lowest_plasmon_eV": 9.99, "interband_onset_eV": null, "reflectance_percent": {"450 nm": 54, "550 nm": 65, "633 nm": 73, "650 nm": 73}, "permittivity_at_633_nm": {"ε1": -17, "ε2": 20}, "interband_ε2": {"0.5 eV": 54, "0.75 eV": 48, "1 eV": 53, "1.25 eV": 55, "1.5 eV": 45, "2 eV": 18, "3 eV": 13, "5 eV": 6.5}, "plasmonic_quality_−ε1/ε2_at_633_nm": 0.86, "colour_CIELAB": {"L*": 85, "a*": 3, "b*": 11, "C*": 11}, "sunlight_absorbed_by_an_opaque_piece_percent": 32, "daylight_through_a_10_nm_film_percent": 26, "width_of_hyperbolic_range_eV": 0.0, "absorption_of_a_small_sphere_in_water_um2_per_um3": {"400 to 700 nm": 17, "700 to 1350 nm": 2.9}, "mean_interband_ε2_from_800_to_2500_nm": 51}, "ground_state": {"method": "r²SCAN", "program": "dft", "energy_above_hull_meV_per_atom": 4, "magnetic_order": "none"}, "notes_on_the_results": {"notes": ["The free electrons' plasma energy is 4.38 eV (4.4 across c and 4.2 along c). The mean ε₁ first rises through zero at 0.85 eV, but with an ε₂ of 49 that is too damped to count as a plasmon. The lowest zero that is sharp, or has little loss, is the plasmon at 9.99 eV.", "The mean ε₂ of the transitions between bands is already over 1 at 0.3 eV, the lowest energy that is looked at, so no onset is given. A clear window, in which it stays under 1 just above the plasmon, is looked for only where the plasmon lies under 5 eV.", "The absorption of a small sphere of it in water has no strong, clear peak between 0.5 and 5 eV, but rises to 82 μm² per μm³ by 5 eV. The sphere's plasmon needs ε₁ near −3.5 and a small ε₂.", "From 1.10 eV to 1.18 eV, ε₁ is negative for one polarisation and positive for another. But to count as hyperbolic it has to be larger in size than ε₂ in both, and no such range is 0.05 eV wide. Within that stretch it comes nearest at 1.15 eV, where ε is 0.90 + 55i across c and −0.93 + 55i along c."]}, "run_times": {"this_property": ["r²SCAN single point with independent-particle optics (12 atoms, 256 k-points, 222 bands, k·p interpolation between the k-points): 3.5 min on 4 vCPUs (AMD EPYC)."]}}